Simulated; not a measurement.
{"property": "formation energy and charge levels of a defect in a 2D semiconductor or insulator", "host": "monolayer MoS₂ (2H)", "formula": "MoS2", "defect": "Sc on a site of Mo beside O on a site of S", "symbol": "Sc_Mo–O_S", "series": ["Atoms on a site of Mo, beside O on a site of S, in monolayer MoS₂, with what is put in changing", "Monolayers with Sc on the site of a cation beside O on the site of an anion, with the host changing"], "method": "Plane-wave PAW DFT in our DFT code, on a free-standing monolayer that repeats only in its plane, with no symmetry and no vibrations. r²SCAN+rVV10 made 67 rough relaxations in a cell of 48 sites at one k-point, from different sites, remade bonds, random moves and net spins, and from the lowest neutral shapes among 120 relaxations in a learned potential. The search had no starts from the learned potential PET-MAD. In 3,051 other cases its starts gave a neutral form over 0.1 eV (4% of a typical gap) below the other first starts' in 1.0%, and such a form of another defect in 2.4%. That test covered only neutral states. r²SCAN+rVV10 relaxed the lowest few at each charge in the main cell of 108 sites at Γ, and HSE06, which has no dispersion here, relaxed the lowest few of those, and each charge's shape at the next. r²SCAN+rVV10 also tried HSE06's lowest. rev-vdW-DF2 relaxed only r²SCAN+rVV10's lowest, or failing that HSE06's. Each of these three functionals has its own lattice, which is held. Forces were brought under 0.025 eV/Å. The charges from −2 to +2 were tried. The screened hybrid is a single point on HSE06's structure. It is r²SCAN with a share of exact exchange that follows the sheet's calculated screening, from 6% at short range to 100% at long range. Spin–orbit coupling is only in the values that name it, which are single points with any moment along the normal. Each listed charge's lowest state in the main cell was tested by our DFT code's search for lower electronic states. A charged cell is corrected to a lone defect by our own form of the dielectric-slab correction (after Komsa and others, Phys. Rev. X 4, 031044), with r²SCAN+rVV10's static polarisabilities and the far atoms' potentials.", "lab_check_and_known_error": "This kind missed its lab check for levels, sites and ionisation energies, and passed it for the type of doping. The levels were measured by tunnelling in Mo and W dichalcogenides on substrates, while these sheets are free, and are themselves uncertain by 0.1 to 0.35 eV. With spin–orbit shifts added, HSE06's one-electron levels missed 21 measured depths by 0.30 eV on average (14% of the gap, against a mark of 10%), mostly by being shallower, and ordered 87% of clearly different pairs rightly. Its charge transition levels missed 12 by 0.29 eV (15%), the screened hybrid's by 0.27 (14%), and both ordered only 55% rightly. HSE06 had the measured type of doping in 24 of 26 cases, and the site, shape or spin in 10 of 14, some of them measured on thicker crystals, and two hosts' ionisation energies missed by 3% on average. Before doubtful measurements were set aside those were 25 of 29, 10 of 15 and, for three hosts, 6%. No formation energy was checked against a measurement. In r²SCAN+rVV10, and mostly in Mo and W dichalcogenides, a cell about twice as large moved formation energies and levels by 0.02 eV on average (under 1% of the mean energy or gap), though a shallow carrier's can move by 0.2. In that functional VASP repeated 49 formation energies to 0.02 eV on average (0.7% of their mean size), and 99 levels to under 0.01 eV (0.3% of the gap). In 59 cases from across this kind, a search with three times the starts found an HSE06 state that was over 0.1 eV lower (4% of a typical gap) at 10 of 195 charges, by up to 0.85 eV, though at none in a Mo or W dichalcogenide.", "definitions": "A defect counts as named while its guests stay near their sites and no other atom leaves its own by most of a bond. Other defects of the same atoms, such as swaps, weren't searched in full. Charge transition levels are thermodynamic, between the lowest shapes and spins found at each charge, and include the weakly screened energy of charging a sheet in vacuum. Of the band gaps, only the screened hybrid's and G₀W₀'s have that energy too, so a level just beyond another method's edge (a negative depth) can be inside a free sheet's gap. The screened hybrid's depths can be a few tenths of an eV too large, as its gap is mostly wider than G₀W₀'s and lacks spin–orbit coupling. A substrate or a dielectric would narrow the gap, and make donors and acceptors shallower. A carrier spreads over the cell if its mean weight on the outer half of the atoms is over 60% of that on all. A charge that is only such a carrier isn't counted, and a method that doesn't hold a charge has no value for its levels. A defect that is positive at mid-gap acts as a donor, and one that is negative as an acceptor, while a neutral one may still be a deep trap. There two charges are given where a level lies within 0.1 eV, and a neutral defect's spread carrier counts as given up. The screening length is 2π times the in-plane polarisability. One-electron levels are Kohn–Sham eigenvalues above that method's valence band, aligned by the far atoms with no charge correction. They're among the ten bands on either side of the last filled one, less those that spread over the cell. Without spin or spin–orbit coupling each holds two electrons. HSE06's solid reservoirs have r²SCAN+rVV10's cells, which are scaled to its own minimum unless they hold layers, chains or molecules. In a limit that is rich in one of the host's elements, the monolayer sets the other's, and no further compound is considered. A method in which the monolayer is unstable against its elements has no such limits. Heights count from the bent sheet, and nearest atoms are in Å from the defect's middle, with z along the normal. Moments are Hirshfeld's. A small v is a vacancy.", "notes": ["Sc_Mo–O_S(+1) has another spin within 0.05 eV in HSE06, so its spin is undecided.", "Sc_Mo–O_S(-1) has opposed moments in HSE06, which favours them, so it may be a broken-symmetry stand-in for the true spin state. Its largest moment is 0.2 μB there, and 0.0 in r²SCAN+rVV10.", "In HSE06 the level to the charge +2 lies well inside the valence band, and isn't listed.", "In HSE06 the charge -2 is stable over less than 0.15 eV, which is within the method's error."], "host_values": {"lattice_constants_Å": {"HSE06": [3.15], "r²SCAN+rVV10": [3.172], "rev-vdW-DF2": [3.17]}, "bonds_in_HSE06_Å": {"Mo–S": [2.39]}, "band_gap_eV": {"HSE06": 2.22, "screened hybrid": 2.75, "r²SCAN+rVV10": 1.77, "rev-vdW-DF2": 1.73, "r²SCAN+rVV10 with spin–orbit coupling": 1.73, "G₀W₀ from r²SCAN, on HSE06's structure": 2.49}, "valence_band_from_the_vacuum_eV": {"HSE06": -6.38, "screened hybrid": -6.66, "r²SCAN+rVV10": -6.16, "rev-vdW-DF2": -6.16, "r²SCAN+rVV10 with spin–orbit coupling": -6.12}, "static_screening_length_in_r²SCAN+rVV10_Å": 42.2, "formation_energy_eV_per_formula_unit": {"HSE06": -2.92, "r²SCAN+rVV10": -2.78, "rev-vdW-DF2": -2.68}}, "formation_energy_when_neutral_eV": {"from hcp Sc, O₂ gas, bcc Mo and α-S": {"HSE06": -0.91, "r²SCAN+rVV10": -1.59, "rev-vdW-DF2": -1.41}, "on the two limits": "They are lower bounds, since a guest's own compounds with the host's elements may form first, which can raise them by several eV.", "Mo-rich, with Sc from hcp Sc and O from O₂ gas": {"HSE06": -2.37, "r²SCAN+rVV10": -2.98, "rev-vdW-DF2": -2.75}, "S-rich, with Sc from hcp Sc and O from O₂ gas": {"HSE06": -3.83, "r²SCAN+rVV10": -4.36, "rev-vdW-DF2": -4.09}}, "energy_to_part_it_into_its_two_neutral_defects_eV": {"HSE06": 0.61, "r²SCAN+rVV10": 0.57, "rev-vdW-DF2": 0.58}, "charge_with_the_Fermi_level_at_mid_gap": {"HSE06": "-1", "screened hybrid": "-1", "r²SCAN+rVV10": "-1", "rev-vdW-DF2": "-1"}, "charges_stable_within_the_gap": {"HSE06": [0, -1, -2], "screened hybrid": [1, 0, -1, -2]}, "charge_transition_levels": [{"transition": "(+1/0)", "from_the_vacuum_eV": {"HSE06": -6.4, "screened hybrid": -6.39, "r²SCAN+rVV10": -6.34, "rev-vdW-DF2": -6.34, "r²SCAN+rVV10 with spin–orbit coupling": -6.34}, "above_the_valence_band_eV": {"HSE06": -0.02, "screened hybrid": 0.27, "r²SCAN+rVV10": -0.18, "rev-vdW-DF2": -0.18, "r²SCAN+rVV10 with spin–orbit coupling": -0.21}, "below_the_conduction_band_eV": {"HSE06": 2.25, "screened hybrid": 2.48, "r²SCAN+rVV10": 1.94, "rev-vdW-DF2": 1.9, "r²SCAN+rVV10 with spin–orbit coupling": 1.94}}, {"transition": "(0/-1)", "from_the_vacuum_eV": {"HSE06": -5.37, "screened hybrid": -5.39, "r²SCAN+rVV10": -5.43, "rev-vdW-DF2": -5.5, "r²SCAN+rVV10 with spin–orbit coupling": -5.42}, "above_the_valence_band_eV": {"HSE06": 1.01, "screened hybrid": 1.27, "r²SCAN+rVV10": 0.73, "rev-vdW-DF2": 0.66, "r²SCAN+rVV10 with spin–orbit coupling": 0.7}, "below_the_conduction_band_eV": {"HSE06": 1.21, "screened hybrid": 1.49, "r²SCAN+rVV10": 1.04, "rev-vdW-DF2": 1.06, "r²SCAN+rVV10 with spin–orbit coupling": 1.03}}, {"transition": "(-1/-2)", "from_the_vacuum_eV": {"HSE06": -4.26, "screened hybrid": -4.26, "r²SCAN+rVV10": -4.21, "rev-vdW-DF2": -4.23, "r²SCAN+rVV10 with spin–orbit coupling": -4.21}, "above_the_valence_band_eV": {"HSE06": 2.12, "screened hybrid": 2.4, "r²SCAN+rVV10": 1.95, "rev-vdW-DF2": 1.93, "r²SCAN+rVV10 with spin–orbit coupling": 1.91}, "below_the_conduction_band_eV": {"HSE06": 0.1, "screened hybrid": 0.35, "r²SCAN+rVV10": -0.18, "rev-vdW-DF2": -0.21, "r²SCAN+rVV10 with spin–orbit coupling": -0.18}}], "agreement_of_the_methods": "HSE06, r²SCAN+rVV10 and rev-vdW-DF2 agree on the sign of the formation energy from the elements, and span 0.68 eV, or 43% of the largest. HSE06, screened hybrid, r²SCAN+rVV10 and rev-vdW-DF2 agree on its charge at mid-gap. From the vacuum, the 4 functionals' (+1/0) levels span 0.06 eV, or 3% of HSE06's gap. From the vacuum, the 4 functionals' (0/-1) levels span 0.13 eV, or 6% of HSE06's gap. From the vacuum, the 4 functionals' (-1/-2) levels span 0.05 eV, or 2% of HSE06's gap.", "states": [{"charge": 1, "method": "HSE06", "net_spin_μB": 2, "structure": "One Sc lies 0.11 Å along the normal and 0.13 Å sideways from a site of Mo, with 1 O at 2.03 Å, 5 S at 2.51 (×2), 2.56 (×2) and 2.60 Å and 6 Mo at 3.09 (×2), 3.24 (×2) and 3.34 (×2) Å. One O lies 0.57 Å inwards and 0.16 Å sideways from a site of S, with 2 Mo at 2.02 Å and 1 Sc at 2.03 Å. The two sites are 2.39 Å apart. The Sc and the O are 2.04 Å apart.", "largest_moments_μB": ["Mo 0.32", "Mo 0.32", "Mo 0.30", "Mo 0.30", "Sc 0.15", "Mo 0.13", "Mo 0.13"], "Bader_charges_e": ["Sc +1.80", "O -1.14"], "one_electron_levels_in_the_gap_eV": {"HSE06": ["0.73: up, empty, 53% on Mo, 37% on S, 6% on Sc", "1.84: up, empty, 76% on Mo, 23% on S", "0.59: down, empty, 62% on Mo, 31% on S, 6% on Sc", "0.75: down, empty, 63% on Mo, 28% on S, 7% on Sc", "1.26: down, empty, 54% on Mo, 34% on S, 8% on Sc"], "r²SCAN+rVV10 with spin–orbit coupling": ["0.18: empty", "0.29: empty", "0.41: empty", "0.73: empty", "1.46: empty"]}, "charge_correction_eV": 0.72, "nearest_atoms": ["Sc 0.00 -0.93 0.09", "O 0.00 0.93 0.93", "Mo -1.51 1.76 -0.12", "Mo 1.51 1.76 -0.12", "S 1.67 -2.02 -1.51", "S -1.67 -2.02 -1.52", "S 1.70 -2.02 1.57", "S -1.70 -2.02 1.57", "S 0.00 0.90 -1.77", "S -1.55 3.50 1.49", "S 1.55 3.50 1.49", "S 3.06 0.78 1.48", "S -3.06 0.78 1.48", "Mo 1.67 -3.82 0.02", "Mo -1.67 -3.82 0.02", "Mo 3.23 -1.09 0.00", "Mo -3.23 -1.09 0.00", "Mo 0.00 4.43 -0.07"], "next_states_found": [{"higher_by_eV": {"HSE06": 0.01}, "net_spin_μB": 0, "structure": "One Sc lies 0.11 Å along the normal and 0.13 Å sideways from a site of Mo, with 1 O at 2.03 Å, 5 S at 2.51 (×2), 2.56 (×2) and 2.59 Å and 6 Mo at 3.08 (×2), 3.24 (×2) and 3.35 (×2) Å. One O lies 0.56 Å inwards and 0.16 Å sideways from a site of S, with 2 Mo at 2.02 Å and 1 Sc at 2.03 Å. The two sites are 2.38 Å apart. The Sc and the O are 2.03 Å apart. Its moments are opposed (a broken-symmetry state), so this isn't a true gap between multiplets."}]}, {"charge": 0, "method": "HSE06", "net_spin_μB": 1, "structure": "One Sc lies 0.06 Å along the normal and 0.13 Å sideways from a site of Mo, with 1 O at 2.05 Å, 5 S at 2.51 (×2), 2.54 (×2) and 2.59 Å and 6 Mo at 3.09 (×2), 3.22 (×2) and 3.31 (×2) Å. One O lies 0.58 Å inwards and 0.15 Å sideways from a site of S, with 2 Mo at 2.02 Å and 1 Sc at 2.05 Å. The two sites are 2.39 Å apart. The Sc and the O are 2.04 Å apart.", "largest_moments_μB": ["Mo 0.36", "Mo 0.36", "Mo 0.29", "Mo 0.29", "Mo -0.27", "Mo -0.27", "Sc 0.09"], "Bader_charges_e": ["Sc +1.79", "O -1.14"], "one_electron_levels_in_the_gap_eV": {"HSE06": ["0.14: up, filled, 64% on Mo, 29% on S", "1.13: up, empty, 57% on Mo, 34% on S, 7% on Sc", "2.04: up, empty, 76% on Mo, 23% on S", "0.12: down, filled, 66% on Mo, 30% on S", "0.91: down, empty, 62% on Mo, 29% on S, 7% on Sc", "1.29: down, empty, 54% on Mo, 34% on S, 8% on Sc"], "r²SCAN+rVV10 with spin–orbit coupling": ["0.00: filled", "0.08: filled", "0.12: filled", "0.42: empty", "0.65: empty", "0.78: empty"]}, "nearest_atoms": ["Sc 0.00 -0.92 0.03", "O 0.00 0.92 0.91", "Mo -1.51 1.77 -0.12", "Mo 1.51 1.77 -0.12", "S 1.67 -2.01 -1.55", "S -1.67 -2.01 -1.55", "S 1.68 -1.99 1.56", "S -1.68 -1.99 1.56", "S 0.00 0.92 -1.79", "S 3.05 0.79 1.48", "S -3.05 0.79 1.47", "S -1.55 3.51 1.49", "S 1.55 3.51 1.49", "Mo 1.63 -3.81 0.01", "Mo -1.63 -3.81 0.01", "Mo 3.22 -1.08 -0.02", "Mo -3.22 -1.08 -0.02", "Mo 0.00 4.44 -0.07"], "next_states_found": [{"higher_by_eV": {"HSE06": 0.18}, "net_spin_μB": 3, "structure": "One Sc lies 0.07 Å along the normal and 0.12 Å sideways from a site of Mo, with 1 O at 2.06 Å, 5 S at 2.51 (×2), 2.53 (×2) and 2.58 Å and 6 Mo at 3.09 (×2), 3.23 (×2) and 3.32 (×2) Å. One O lies 0.55 Å inwards and 0.15 Å sideways from a site of S, with 2 Mo at 2.02 Å and 1 Sc at 2.06 Å. The two sites are 2.39 Å apart. The Sc and the O are 2.07 Å apart."}]}, {"charge": -1, "method": "HSE06", "net_spin_μB": 0, "structure": "One Sc lies 0.11 Å sideways from a site of Mo, with 1 O at 2.06 Å, 5 S at 2.52 (×3), 2.53 and 2.57 Å and 6 Mo at 3.06 (×2), 3.20, 3.23 and 3.30 (×2) Å. One O lies 0.58 Å inwards and 0.14 Å sideways from a site of S, with 2 Mo at 1.99 and 2.01 Å and 1 Sc at 2.06 Å. The two sites are 2.39 Å apart. The Sc and the O are 2.06 Å apart.", "largest_moments_μB": ["Mo -0.24", "Mo 0.20", "Mo 0.19", "Mo -0.14", "Mo -0.10", "Mo 0.07"], "Bader_charges_e": ["Sc +1.77", "O -1.14"], "one_electron_levels_in_the_gap_eV": {"HSE06": ["0.29: up, filled, 62% on Mo, 30% on S, 5% on Sc", "0.39: up, filled, 63% on Mo, 29% on S, 6% on Sc", "1.28: up, empty, 54% on Mo, 36% on S, 7% on Sc", "0.29: down, filled, 63% on Mo, 31% on S, 5% on Sc", "0.41: down, filled, 62% on Mo, 30% on S, 6% on Sc", "1.25: down, empty, 54% on Mo, 34% on S, 7% on Sc"], "r²SCAN+rVV10 with spin–orbit coupling": ["0.23 (×2): filled", "0.32 (×2): filled", "0.82 (×2): empty"]}, "charge_correction_eV": 0.77, "nearest_atoms": ["Sc -0.01 -0.92 -0.02", "O 0.01 0.92 0.90", "Mo 1.50 1.75 -0.13", "Mo -1.52 1.73 -0.12", "S 1.68 -1.98 1.53", "S -1.68 -1.98 1.53", "S 1.68 -2.01 -1.56", "S -1.68 -2.01 -1.56", "S 0.00 0.93 -1.80", "S 3.06 0.80 1.48", "S 1.55 3.51 1.48", "S -3.06 0.80 1.48", "S -1.55 3.50 1.48", "Mo -1.64 -3.79 0.00", "Mo -3.21 -1.05 -0.03", "Mo 1.64 -3.79 0.00", "Mo 3.22 -1.06 -0.03", "Mo 0.00 4.45 -0.07"], "next_states_found": [{"higher_by_eV": {"HSE06": 0.18}, "net_spin_μB": 2, "structure": "One Sc lies 0.11 Å sideways from a site of Mo, with 1 O at 2.07 Å, 5 S at 2.51 (×4) and 2.57 Å and 6 Mo at 3.10 (×2), 3.21 (×2) and 3.28 (×2) Å. One O lies 0.57 Å inwards and 0.14 Å sideways from a site of S, with 2 Mo at 2.02 Å and 1 Sc at 2.07 Å. The two sites are 2.39 Å apart. The Sc and the O are 2.08 Å apart."}]}, {"charge": -2, "method": "HSE06", "net_spin_μB": 1, "structure": "One Sc lies 0.12 Å sideways from a site of Mo, with 1 O at 2.07 Å, 5 S at 2.51 (×4) and 2.54 Å and 6 Mo at 3.05 (×2), 3.20 (×2) and 3.30 (×2) Å. One O lies 0.57 Å inwards and 0.13 Å sideways from a site of S, with 2 Mo at 2.01 Å and 1 Sc at 2.07 Å. The two sites are 2.39 Å apart. The Sc and the O are 2.07 Å apart.", "largest_moments_μB": ["Mo 0.21", "Mo 0.21", "Mo 0.10", "Mo 0.10", "Sc 0.06", "S 0.06", "S 0.06"], "Bader_charges_e": ["Sc +1.76", "O -1.14"], "one_electron_levels_in_the_gap_eV": {"HSE06": ["0.37: up, filled, 61% on Mo, 33% on S, 5% on Sc", "0.42: up, filled, 61% on Mo, 31% on S, 6% on Sc", "0.87: up, filled, 53% on Mo, 35% on S, 7% on Sc", "0.63 (×2): down, filled, 60% on Mo, 30% on S, 7% on Sc", "1.51: down, empty, 55% on Mo, 36% on S, 6% on Sc"], "r²SCAN+rVV10 with spin–orbit coupling": ["0.01: filled", "0.32: filled", "0.41: filled", "0.50: filled", "0.57: filled", "0.84: filled", "1.11: empty"]}, "charge_correction_eV": 3.1, "nearest_atoms": ["Sc 0.00 -0.92 -0.03", "O 0.00 0.92 0.92", "Mo -1.52 1.73 -0.12", "Mo 1.52 1.73 -0.12", "S 1.66 -1.97 1.54", "S -1.66 -1.97 1.54", "S 1.67 -2.00 -1.58", "S -1.67 -2.00 -1.58", "S 0.00 0.91 -1.80", "S -1.55 3.50 1.49", "S 3.06 0.80 1.48", "S 1.55 3.50 1.49", "S -3.06 0.80 1.48", "Mo 3.20 -1.04 -0.03", "Mo -3.20 -1.04 -0.03", "Mo 1.63 -3.79 0.00", "Mo -1.63 -3.79 0.00", "Mo 0.00 4.45 -0.06"]}], "run_times": ["r²SCAN+rVV10 single point in our DFT code (48 atoms): 16 s on 4 vCPUs (AMD EPYC).", "r²SCAN+rVV10 rough relaxations of the search, up to eight in turn, in our DFT code, 16 runs (48 atoms): 43 to 1,960 s each on 4 vCPUs (AMD EPYC 9755).", "relaxations with a learned potential, and not DFT (48 atoms): 5 s on one shared H100.", "r²SCAN+rVV10 single point in our DFT code, 7 runs (108 atoms): 28 to 165 s each on 16 vCPUs (AMD EPYC, AMD EPYC 9755, Intel Xeon 6975P-C).", "r²SCAN+rVV10 relaxation in our DFT code, 8 runs (108 atoms): 75 to 694 s each on 16 vCPUs (AMD EPYC 9755, Intel Xeon 6975P-C).", "HSE06 single point in our DFT code (108 atoms): 13 s on one H200.", "HSE06 relaxation in our DFT code, 11 runs (108 atoms): 15 to 50 s each on one H100.", "HSE06 search for a lower electronic state in our DFT code, 5 runs (108 atoms): 43 to 72 s each on one H100.", "r²SCAN+rVV10 search for a lower electronic state in our DFT code, 6 runs (108 atoms): 408 to 1,484 s each on 16 vCPUs (AMD EPYC 9755).", "screened hybrid single point in our DFT code (108 atoms): 24 s on one H200.", "screened hybrid single point with a search for a lower electronic state in our DFT code, 5 runs (108 atoms): 98 to 176 s each on one H100.", "rev-vdW-DF2 single point in our DFT code (108 atoms): 30 s on 16 vCPUs (AMD EPYC).", "rev-vdW-DF2 relaxation with a search for a lower electronic state in our DFT code, 5 runs (108 atoms): 119 to 418 s each on 16 vCPUs (AMD EPYC 9755, Intel Xeon 6975P-C).", "r²SCAN+rVV10 spin–orbit single point in our DFT code (108 atoms): 11 s on one H200.", "r²SCAN+rVV10 spin–orbit single point with a search for a lower electronic state in our DFT code, 5 runs (108 atoms): 22 to 125 s each on one H100."]}